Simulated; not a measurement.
{"formula": "Ag2GeF8", "space_group": "C2/m", "property": "a calculation that gave no result", "of": {"calculation": "magnetocrystalline anisotropy", "settings": {"functional": "r2SCAN", "self-consistent": false}}, "method": {"name": "magnetocrystalline anisotropy, for the crystal as relaxed in r²SCAN+rVV10", "program": "dft"}, "notes": ["The remaining notes are on the crystal's structure and ground state.", "Without a U, the gap in r²SCAN+rVV10 of a compound with moments on an open d shell can be several times too narrow.", "r²SCAN+rVV10 can choose the wrong magnetic order, or give one to a crystal that really has none."], "caution": "The crystal's structure or ground state is in some doubt; see the notes after the results.", "structure": {"cell": {"a": 8.814, "b": 7.048, "c": 4.594, "beta": 98.37}, "sites": [["Ag", "4i", 0.3567, 0, 0.7258], ["Ge", "2a", 0, 0, 0], ["F", "4i", 0.1196, 0, 0.708], ["F", "4i", 0.4113, 0, 0.2449], ["F", "8j", 0.1223, 0.1776, 0.1894]], "relaxed_in": "r²SCAN+rVV10", "starting_structure": "a calculated one from the Alexandria database"}, "ground_state": {"method": "r²SCAN+rVV10", "program": "dft", "energy_above_hull_meV_per_atom": 39, "magnetic_order": "antiferromagnetic"}, "notes_on_the_results": {"notes": ["The anisotropy is not settled, since second variation couldn't be solved, and self-consistent runs alone aren't made for an order of so low a symmetry. The finest k-mesh has 63 points, with a smearing of 0.05 eV.", "The remaining notes are on the crystal's structure and ground state.", "The crystal's relaxation moved far from the starting structure.", "The crystal's strongest bonds, judged by their lengths, formed layers before its relaxation, and now form a three-dimensional network."]}, "run_times": {"this_calculation": ["r²SCAN single point with force-theorem magnetic anisotropy, stopped by an error (22 atoms, 63 k-points, spin-polarised): 41 s on 16 vCPUs (AMD EPYC).", "r²SCAN single point (22 atoms, 63 k-points, spin-polarised): 18 s on 16 vCPUs (AMD EPYC).", "pymatgen, Ewald sums of magnetic dipoles: 1 s on 4 vCPUs (AMD EPYC).", "Together these used 16 vCPU-minutes."]}}